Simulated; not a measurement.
{"formula": "V4Fe", "space_group": "C2/m", "property": "optical response and colour of a metal", "method": {"name": "r²SCAN", "program": "dft", "known_error": "In our tests on 21 metals, its reflectance near 633 nm missed the measured one by 4 percentage points in the median, but by 19 to 28 in copper, TiN and AuAl₂, and in an earlier test by 38 in VN."}, "notes": ["The spectrum is that of independent particles, without local fields or spin–orbit coupling. The free electrons' damping isn't calculated, but taken as 0.1 eV. The transitions between bands are smeared by 0.1 eV, and their lifetimes, which would smooth peaks and dips, are left out.", "A reflectance is a flat surface's at normal incidence, and the colour is that of its mirror reflection in daylight. They and ε are means over polarisations. The film is free-standing and has that mean ε, and the sunlight is AM1.5G. The sphere is far smaller than the wavelength, and a value for a range is a mean over photon energy. The dip is the lowest clear local minimum from 390 to 750 nm, and its place is only rough.", "These are the figures of the magnetic order that is given, and can change much with that order. The plasma energy and colour can be far off if the moments are false.", "The lowest plasmon is taken as the first energy at which ε₁ rises through zero with an ε₂ under 2, or under 5 if that zero is sharp. The strongest peak of energy loss can lie far higher. Over 8 eV ε₁ often grazes zero, so the plasmon can be many eV wide, and another zero could have counted. Its energy hasn't been tested against measurement.", "The remaining notes are on the crystal's structure and ground state.", "r²SCAN puts the magnetic metals Cr, Fe and Co too low in energy beside many of their compounds, so one that has been made can seem unstable, most of all where that element is among its competing phases.", "r²SCAN can give a metal moments that are too large, or that the real one lacks, and can choose the wrong order."], "caution": "The crystal's structure or ground state is in some doubt; see the notes after the results.", "values": {"unscreened_plasma_energy_of_free_electrons_eV": 4.92, "least_unscreened_plasma_energy_over_polarisations_eV": 4.72, "polarisation_of_plasmon_and_onset": "in the direction in which the crystal conducts best", "lowest_plasmon_eV": 10.46, "interband_onset_eV": null, "reflectance_percent": {"450 nm": 55, "550 nm": 58, "633 nm": 61, "650 nm": 61}, "permittivity_at_633_nm": {"ε1": -3.0, "ε2": 27}, "dip_in_reflectance": {"wavelength_nm": 460, "reflectance_percent": 54}, "interband_ε2": {"0.5 eV": 95, "0.75 eV": 67, "1 eV": 53, "1.25 eV": 42, "1.5 eV": 35, "2 eV": 27, "3 eV": 25, "5 eV": 9.1}, "plasmonic_quality_−ε1/ε2_at_633_nm": 0.11, "colour_CIELAB": {"L*": 81, "a*": 2, "b*": 3, "C*": 3}, "sunlight_absorbed_by_an_opaque_piece_percent": 35, "daylight_through_a_10_nm_film_percent": 17, "width_of_hyperbolic_range_eV": 0.0, "absorption_of_a_small_sphere_in_water_um2_per_um3": {"400 to 700 nm": 10, "700 to 1350 nm": 3.6}, "mean_interband_ε2_from_800_to_2500_nm": 55}, "structure": {"cell": {"a": 12.001, "b": 4.126, "c": 2.586, "beta": 98.04}, "sites": [["V", "4i", 0.2005, 0, 0.8061], ["V", "4i", 0.4022, 0, 0.6023], ["Fe", "2a", 0, 0, 0]], "relaxed_in": "r²SCAN", "starting_structure": "a calculated one from the Alexandria database"}, "ground_state": {"method": "r²SCAN", "program": "dft", "energy_above_hull_meV_per_atom": 41, "magnetic_order": "ferrimagnetic", "kind_of_order_is_decided_in_this_method": false}, "notes_on_the_results": {"notes": ["The free electrons' plasma energy is 4.92 eV (5.3 at 36° from c, 4.8 at 44° from a and 4.7 along b). The plasmon is given for light polarised in the direction in which the crystal conducts best. That polarisation's ε₁ first rises through zero at 2.46 eV, but with an ε₂ of 22 that is too damped to count as a plasmon. The lowest zero that is sharp, or has little loss, is the plasmon at 10.46 eV.", "Up to 8 eV, the mean ε₂ of the transitions between bands has a local peak of 5.1 at 7.3 eV. For light polarised in the direction in which the crystal conducts best, the ε₂ of the transitions between bands is already over 1 at 0.3 eV, the lowest energy that is looked at, so no onset is given. A clear window, in which it stays under 1 just above the plasmon, is looked for only where the plasmon lies under 5 eV.", "At 633 nm, depending on the polarisation, the reflectance runs from 58 to 64%, a contrast of 6 points.", "The absorption of a small sphere of it in water has no strong, clear peak between 0.5 and 5 eV, but rises to 37 μm² per μm³ by 5 eV. The sphere's plasmon needs ε₁ near −3.5 and a small ε₂.", "From 2.91 eV to 3.39 eV, ε₁ is negative for one polarisation and positive for another, and that is the widest of several such stretches. But to count as hyperbolic it has to be larger in size than ε₂ in both, and no such range is 0.05 eV wide. Within that stretch it comes nearest at 3.16 eV, where ε is −1.4 + 24i along b and 1.6 + 27i at 39° from c.", "The remaining notes are on the crystal's structure and ground state.", "The magnetic order is undecided, since the lowest states are too close to rank with confidence."]}, "run_times": {"this_property": ["r²SCAN single point with independent-particle optics (5 atoms, 1,440 k-points, 720-point k-mesh for the optics, 82 bands, k·p interpolation between the k-points, spin-polarised): 67 s on 16 vCPUs (AMD EPYC)."]}}